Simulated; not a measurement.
{"formula": "Ba2BiTaO6", "space_group": "C2/m", "property": "spin–orbit splittings at the band edges", "method": {"name": "r²SCAN with spin–orbit coupling", "program": "dft", "known_error": "In our tests on 11 semiconductors with no atom heavier than tellurium, r²SCAN's split-off energies were typically 5% under the measured ones (in Carrier and Wei, arXiv:cond-mat/0403409), while its gaps are usually too narrow, and its spin splittings have had only one test against measurement (Sakano et al., arXiv:1205.3005)."}, "notes": ["The bands, and so the gap, were made self-consistent with spin–orbit coupling, with no atom moved.", "The crystal has an inversion, which with time reversal keeps every level twofold, so no band's spins are split.", "Coordinates of k are in the reciprocal axes of the conventional cell.", "The remaining notes are on the crystal's structure and ground state.", "With spin–orbit coupling a gap in r²SCAN is usually too narrow, so it needn't be nearer the real one than the gap without."], "structure": {"cell": {"a": 10.462, "b": 6.046, "c": 6.109, "beta": 125.29}, "sites": [["Ba", "4i", 0.2489, 0, 0.7442], ["Bi", "2a", 0, 0, 0], ["Ta", "2d", 0, 0.5, 0.5], ["O", "4i", 0.2712, 0, 0.2072], ["O", "8j", 0.0347, 0.2678, 0.3073]], "relaxed_in": "r²SCAN", "starting_structure": "a calculated one from the Materials Project"}, "values": {"r²SCAN_gap_without_the_coupling_eV": 2.84, "r²SCAN_gap_with_the_coupling_eV": 2.25, "valence_top_at": "zone-boundary point k = (0.5, 0.5, 0)", "conduction_bottom_at": "zone-boundary point k = (1, 0, −0.5)", "valence_spin_splitting_meV": 0, "valence_spin_splitting_coefficient_α_eV_Å": 0, "conduction_spin_splitting_meV": 0, "conduction_spin_splitting_coefficient_α_eV_Å": 0}, "measured": ["Measured on Ba2TaBiO6 (R-3): band gap 3.2 eV (film, 40 nm, optical absorption)."], "ground_state": {"method": "r²SCAN", "program": "dft", "energy_above_hull_meV_per_atom": 10, "magnetic_order": "none"}, "notes_on_the_results": {"notes": ["Without the coupling, the conduction edge at the zone-boundary point k = (1, 0, −0.5) has three levels within 1.13 eV. With it, the second pair of levels there lies 1.04 eV higher than the first, and the third 1.66 eV higher. The closest fit to one threefold level has a split-off energy of 1.11 eV. That doesn't count as a value, since levels so far apart may be unrelated, and fit by chance.", "Without the coupling, the valence edge isn't a threefold level that lies clear of the other bands, so it gets no split-off energy.", "The remaining notes are on the crystal's structure and ground state.", "Without spin–orbit coupling, a wide gap in r²SCAN of an oxide of Bi is typically within about 10% of the measured edge of absorption."]}, "run_times": {"this_property": ["r²SCAN+SOC single point with band energies (10 atoms, 4×4×4 k-mesh, with a search for the band edges): 88 s on 16 vCPUs (Intel Xeon)."]}}